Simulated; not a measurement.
{"formula": "CoSi2", "space_group": "Cmce", "property": "vacancy", "of": {"defect": "Si vacancy", "site": ["Si", "8f", 0, 0.1594, 0.3405], "charge": 0}, "method": {"name": "r²SCAN supercell, relaxed in a fixed cell", "program": "dft", "known_error": "In 25 pure metals the vacancy's energy was 0.3 eV from the measured one on average and up to 1.1 eV off; no alloy or metallic compound was checked, and of magnetic compounds only two oxides, whose O vacancies were 0.3 and 0.9 eV too high."}, "notes": ["It is in a supercell of 72 atoms that repeats every 10.3 Å.", "In the compound the chemical potential of Si is at most its element's, and wherever it is lower, the vacancy costs less by as much.", "An element's sites are numbered in the order in which the structure lists them.", "The remaining notes are on the crystal's structure and ground state.", "r²SCAN puts the magnetic metals Cr, Fe and Co too low in energy beside many of their compounds, so one that has been made can seem unstable, most of all where that element is among its competing phases."], "structure": {"cell": {"a": 10.325, "b": 5.329, "c": 5.329}, "sites": [["Co", "8d", 0.1187, 0, 0], ["Si", "8e", 0.25, 0.2459, 0.25], ["Si", "8f", 0, 0.1594, 0.3405]], "relaxed_in": "r²SCAN", "starting_structure": "a calculated one from the Alexandria database"}, "values": {"formation_energy_with_its_atom_put_in_its_element_eV": 2.2, "the_same_with_no_atom_moved_eV": 2.66, "element_as": "Si (space group Fd-3m)", "change_of_net_moment_muB": 0.0}, "ground_state": {"method": "r²SCAN", "program": "dft", "energy_above_hull_meV_per_atom": 61, "magnetic_order": "none"}, "notes_on_the_results": {"notes": ["Of the sites that DFT relaxed, the cheapest is Si2.", "Relaxing moves the nearest atoms: 4 Co by 0.02 Å inwards; 3 Si by 0.03 to 0.52 Å outwards. The only distance that shortens by 0.4 Å or more, to under 3.6 Å, is Si–Si, from 2.83 to 2.43 Å.", "A learned potential (PET-OMat) gave DFT its first guesses, and found no other low minimum by pushing the atoms around this vacancy. From the undistorted crystal, DFT reached the same energy. Also relaxed: Si1, 0.64 eV higher (its largest move is Co's 0.10 Å). That comparison is only on the relaxation's coarser k-points.", "The remaining notes are on the crystal's structure and ground state.", "The crystal lies 61 meV per atom above another structure of this formula, a measured one (COD 1008148) in space group Fm-3m."]}, "run_times": {"this_property": ["The learned potential PET-OMat, relaxations of a supercell with a vacancy (71 atoms, 2 defect positions): 31 s on 16 vCPUs (Intel Xeon).", "r²SCAN relaxation in a fixed cell, 4 runs (16 k-points): from 32 s (72 atoms, 5 steps) to 47 s (71 atoms, 5 steps) on 16 vCPUs (AMD EPYC), summing to 2.7 min.", "r²SCAN single point, 10 runs: from 22 s (71 atoms, 16 k-points) to 2.8 min (71 atoms, 180 k-points) on 16 vCPUs (AMD EPYC), summing to 11 min.", "r²SCAN single point (12 atoms, 96 k-points): 7 s on 4 vCPUs (AMD EPYC).", "Together these used 3.7 vCPU-hours.", "Its runs, timed or not, include those on the perfect crystal, but not any shared ones behind its element's energy."]}}